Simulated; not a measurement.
{"formula": "MoCoZn2", "space_group": "P4mm", "property": "Bader charges", "method": {"name": "r²SCAN, with Bader's analysis of the density", "program": "our DFT code", "known_error": "In our tests on over 100 crystals, our DFT code's and VASP's mean charges of an element differed by 0.01 e in the median, and by about 0.3 e at most, in perchlorates, where our DFT code's match a calculation with all the electrons."}, "notes": ["Sites are numbered by element in the order of the structure's list, and are given only where an element's atoms differ by 0.05 e or more.", "A Bader charge is not an oxidation state: in a salt it's usually smaller, and in an alloy it also counts how the atoms share the space.", "Our own script averages the atoms' charges, and gives any maximum of the density on a bond between two like atoms of a non-metal or metalloid to those atoms.", "Electrons between the atoms, as in an electride, count as an atom's unless the density has a maximum there.", "The remaining notes are on the crystal's structure and ground state.", "r²SCAN puts the magnetic metals Cr, Fe and Co too low in energy beside many of their compounds, so one that has been made can seem unstable, most of all where that element is among its competing phases.", "r²SCAN can give a metal moments that are too large, or that the real one lacks, and can choose the wrong order."], "structure": {"cell": {"a": 2.772, "c": 6.941}, "sites": [["Mo", "1a", 0, 0, 0], ["Co", "1b", 0.5, 0.5, 0.2371], ["Zn", "1a", 0, 0, 0.4634], ["Zn", "1b", 0.5, 0.5, 0.7196]], "relaxed_in": "r²SCAN", "starting_structure": "a calculated one from the Alexandria database"}, "values": {"mean_charges_e": {"Mo": 0.35, "Co": -0.28, "Zn": -0.03}, "charges_of_unlike_sites_e": {"Zn1": 0.04, "Zn2": -0.11}, "mean_basin_volumes_Å3": {"Mo": 14.9, "Co": 12.1, "Zn": 13.1}}, "ground_state": {"method": "r²SCAN", "program": "our DFT code", "energy_above_hull_meV_per_atom": 67, "magnetic_order": "antiferromagnetic"}, "run_times": {"this_property": ["Our DFT code, r²SCAN single point with Bader charges (8 atoms, 1,944 k-points, spin-polarised): 42 s on 16 vCPUs (Intel Xeon)."]}}